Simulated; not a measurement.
{"formula": "C13H18N2O4", "space_group": "Cc", "property": "spin–orbit splittings at the band edges", "method": {"name": "r²SCAN with spin–orbit coupling", "program": "dft", "known_error": "In our tests on 11 semiconductors with no atom heavier than tellurium, r²SCAN's split-off energies were typically 5% under the measured ones (in Carrier and Wei, arXiv:cond-mat/0403409), while its gaps are usually too narrow, and its spin splittings have had only one test against measurement (Sakano et al., arXiv:1205.3005)."}, "notes": ["The bands, and so the gap, were made self-consistent with spin–orbit coupling, with no atom moved.", "Coordinates of k are in the reciprocal axes of the conventional cell.", "The remaining notes are on the crystal's structure and ground state.", "In a crystal of molecules, the gap in r²SCAN+rVV10 was typically 35 to 45% narrower than by G₀W₀ in our tests."], "caution": "The crystal's structure or ground state is in some doubt; see the notes after the results.", "structure": {"cell": {"a": 11.342, "b": 12.901, "c": 8.939, "beta": 96.65}, "sites": [["C", "4a", 0, 0.0426, 0], ["C", "4a", -0.0031, 0.2457, 0.107], ["C", "4a", 0.0507, 0.1236, 0.9235], ["C", "4a", 0.0488, 0.2237, 0.9741], ["C", "4a", 0.1918, 0.1784, 0.5881], ["C", "4a", 0.2388, 0.1881, 0.4387], ["C", "4a", 0.2396, 0.2843, 0.3673], ["C", "4a", 0.2826, 0.2944, 0.2291], ["C", "4a", 0.2834, 0.1021, 0.3684], ["C", "4a", 0.3267, 0.2085, 0.1588], ["C", "4a", 0.3271, 0.1122, 0.2304], ["C", "4a", 0.3713, 0.2185, 0.0087], ["C", "4a", 0.4504, 0.4335, 0.6277], ["H", "4a", 0.0278, 0.4014, 0.1178], ["H", "4a", 0.0253, 0.433, 0.5303], ["H", "4a", 0.0912, 0.1067, 0.8224], ["H", "4a", 0.0858, 0.2872, 0.9153], ["H", "4a", 0.0955, 0.1897, 0.5759], ["H", "4a", 0.1337, 0.456, 0.6572], ["H", "4a", 0.1654, 0.4765, 0.9132], ["H", "4a", 0.2114, 0.1021, 0.6375], ["H", "4a", 0.206, 0.3519, 0.4207], ["H", "4a", 0.23, 0.2373, 0.6675], ["H", "4a", 0.2594, 0.3937, 0.8821], ["H", "4a", 0.281, 0.3694, 0.1743], ["H", "4a", 0.2861, 0.0268, 0.4232], ["H", "4a", 0.3618, 0.0452, 0.1769], ["H", "4a", 0.408, 0.4895, 0.6941], ["H", "4a", 0.4172, 0.3197, 0.7819], ["H", "4a", 0.4585, 0.1515, 0.7682], ["H", "4a", 0.4987, 0.4633, 0.9609], ["O", "4a", 0.0925, 0.4798, 0.5599], ["O", "4a", 0.205, 0.4452, 0.8322], ["O", "4a", 0.3679, 0.3073, 0.9468], ["O", "4a", 0.4107, 0.139, 0.9495], ["N", "4a", -0.0104, 0.3395, 0.1653], ["N", "4a", 0.4511, 0.335, 0.6792]], "relaxed_in": "r²SCAN+rVV10", "starting_structure": "a measured one from the Crystallography Open Database"}, "values": {"r²SCAN_gap_without_the_coupling_eV": 3.29, "r²SCAN_gap_with_the_coupling_eV": 3.29, "valence_top_at": "near k = (0.58, 0, −0.5)", "conduction_bottom_at": "near k = (0.54, 0.04, 0.21)", "valence_spin_splitting_meV": 0, "conduction_spin_splitting_meV": 0}, "ground_state": {"method": "r²SCAN+rVV10", "program": "dft", "energy_above_hull_meV_per_atom": 116, "magnetic_order": "none"}, "notes_on_the_results": {"notes": ["Without the coupling, neither edge is a threefold level that lies clear of the other bands, so no split-off energy is given.", "Spins at the valence edge: the band's two branches lie within 1 meV of each other. The edge is a valley away from the k-points at which time reversal makes them meet, so it has no linear coefficient.", "Spins at the conduction edge: the band's two branches lie within 1 meV of each other. The edge is a valley away from the k-points at which time reversal makes them meet, so it has no linear coefficient.", "The remaining notes are on the crystal's structure and ground state.", "Its volume ends 9% smaller and its cell's a ends 7% shorter than in the measured structure from which it began. The calculation leaves out thermal and zero-point expansion."]}, "run_times": {"this_property": ["r²SCAN single point, 2 runs (74 atoms): 9 s (18 k-points) and 19 s (75 k-points) on 16 vCPUs (AMD EPYC).", "r²SCAN single point with band energies, 2 runs (74 atoms, 18 k-points): 52 s (bands at 21 k-points) and 55 s (bands at 49 k-points) on 16 vCPUs (Intel Xeon).", "r²SCAN+SOC single point with band energies (74 atoms, 18 k-points, with a search for the band edges over many further k-points): 5.0 min on 16 vCPUs (Intel Xeon).", "Together these used 1.9 vCPU-hours."]}}